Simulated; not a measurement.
{"formula": "Y2Co2Sn", "space_group": "C2/c", "property": "Mössbauer parameters", "of": {"nucleus": "119Sn"}, "method": {"name": "r²SCAN", "program": "dft", "known_error": "In our tests its isomer shifts missed 27 measured ones by 0.12 mm/s on average, and its splittings were typically a quarter off, and too large for tin(II)."}, "notes": ["The parameters are for atoms at rest. Velocities are for the γ ray of 23.87 keV. The splitting has the sign of eQVzz, for the excited level's tabulated quadrupole moment Q of −132 mb (Stone, IAEA, INDC(NDS)-0833, 2021).", "The hyperfine field rests on the calculated magnetic order, leaves out its orbital and dipolar parts, and isn't given as a value. At Sb in Pd₂MnSb it was 15% too large (Phys. Rev. C 13, OSTI 7362589).", "The isomer shift is against CaSnO₃ or SnO₂, from the density at the nucleus by a straight line that is fitted to the measured shifts of 27 sites. How well it ranks similar crystals hasn't been tested.", "Spin–orbit coupling is left out, which can move the gradients at and beside Sn. In our tests it moved some heavy elements' by next to nothing, and Bi's in Bi₂Se₃ by over half.", "The gradients are those of the magnetic state, whose order, uneven filling of the orbitals or slight distortion can give a site a gradient or an asymmetry that the structure's symmetry forbids.", "The remaining notes are on the crystal's structure and ground state.", "r²SCAN puts the magnetic metals Cr, Fe and Co too low in energy beside many of their compounds, so one that has been made can seem unstable, most of all where that element is among its competing phases.", "r²SCAN can give a metal moments that are too large, or that the real one lacks, and can choose the wrong order."], "values": {"sites": {"Sn": {"isomer_shift_mm_per_s": 1.63, "quadrupole_splitting_mm_per_s": 0.49, "Vzz_1e21_V_per_m2": -5.87, "asymmetry": 0.06, "Vzz_axis": "along c", "contact_hyperfine_field_T": null}}}, "structure": {"cell": {"a": 9.717, "b": 5.559, "c": 7.734, "beta": 103.95}, "sites": [["Y", "8f", 0.1493, 0.1422, 0.1488], ["Co", "8f", 0.1517, 0.3489, 0.4996], ["Sn", "4e", 0, 0.6429, 0.25]], "relaxed_in": "r²SCAN", "starting_structure": "a calculated one from the Alexandria database"}, "ground_state": {"method": "r²SCAN", "program": "dft", "energy_above_hull_meV_per_atom": 136, "magnetic_order": "antiferromagnetic"}, "notes_on_the_results": {"notes": ["At Sn the calculation gives a contact hyperfine field of zero.", "By Löwdin's projections, Sn's valence shell holds 1.37 s and 3.31 p electrons, of which the p orbital along the axis of Vzz holds 1.14 electrons, and the two across it 1.08 each on average. These counts move charge from anions to cations, so they compare only between sites with like neighbours, and to about 0.03 electron. In our tests an imbalance of under 0.2 electron followed the gradient poorly. In a few test crystals an s electron was worth about +3.6 mm/s of shift, and a p electron −0.4."]}, "run_times": {"this_property": ["r²SCAN single point with electric field gradients, 2 runs (10 atoms, spin-polarised): 5.4 min (1,008 k-points) and 7.8 min (1,920 k-points) on 16 vCPUs (Intel Xeon).", "r²SCAN single point (10 atoms, 450 k-points, spin-polarised): 1.7 min on 16 vCPUs (Intel Xeon).", "Together these used 4.0 vCPU-hours."]}}